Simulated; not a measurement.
{"formula": "Bi2Te3", "space_group": "R3m", "property": "Seebeck coefficient against doping and temperature", "of": {"carriers": "holes"}, "method": {"name": "Boltzmann equation at a constant relaxation time, on HSE06's bands with spin–orbit coupling, as our own script fitted them to its levels and r²SCAN's", "program": "The DFT code and BoltzTraP2 26.3.1", "known_error": "In our tests on 16 doped crystals with gaps under 1 eV in r²SCAN, it missed 66 measured coefficients by 20 μV/K in the median, and nine in ten by under 70. Our checks add no k-points between the lines that a note describes, so a value can occasionally be off by several times what they show, above all where many bands cross near an edge, as in a supercell."}, "notes": ["The undoped values hang on the gap, and the coefficient above all on the assumption that electrons and holes have the same relaxation time.", "Each mass is that of one parabolic band with as many holes and the same conductivity or Seebeck coefficient. Those are of the holes alone, and count the undoped crystal's own among them.", "The values without an axis are for grains of all orientations side by side.", "While one sign of carrier conducts, the coefficient depends on how the relaxation time changes with energy, and not on its length. The second set of values has scattering in proportion to the density of states, which in doped crystals missed measurements by more, nearly always falling short, and sometimes had the wrong sign.", "Doping only moves the Fermi level in the static crystal's bands, which is crude at 10²¹ per cm³. Phonon drag and polarons are left out, and whether the crystal can be so doped or so heated isn't calculated.", "The remaining notes are on the crystal's structure and ground state.", "The ground state's two gaps alone don't show whether spin–orbit coupling has inverted the bands.", "Without spin–orbit coupling, the gap in r²SCAN+rVV10 of a compound of Pb, Bi or Po can be far wider than the real one, as it is in PbTe and Bi₂Te₃.", "With spin–orbit coupling a gap in r²SCAN+rVV10 is usually too narrow, unless the bands are inverted, so it needn't be nearer the real one than the gap without."], "caution": "Some of these results are doubtful; see the notes after them.", "structure": {"cell": {"a": 4.371, "c": 32.132}, "sites": [["Bi", "3a", 0, 0, 0], ["Bi", "3a", 0, 0, 0.13], ["Te", "3a", 0, 0, 0.2799], ["Te", "3a", 0, 0, 0.5169], ["Te", "3a", 0, 0, 0.7318]], "relaxed_in": "r²SCAN+rVV10", "starting_structure": "a calculated one from the Alexandria database"}, "values": {"net_doping_per_cm3": [1e+18, 1e+19, 1e+20, 1e+21], "seebeck_coefficient_microvolt_per_K": {"300 K": [459, 334, 150, 66], "600 K": [-74, 150, 237, 115], "900 K": [-61, -16, 234, 152]}, "seebeck_coefficient_with_scattering_by_density_of_states_microvolt_per_K": {"300 K": [218, 291, 121, 2], "600 K": [-252, -170, 157, 35], "900 K": [-193, -194, -32, 69]}, "seebeck_coefficient_by_axis_microvolt_per_K": {"a": {"300 K": [444, 331, 148, 57], "600 K": [-113, 105, 226, 106], "900 K": [-96, -57, 206, 145]}, "c": {"300 K": [530, 348, 160, 86], "600 K": [349, 401, 273, 136], "900 K": [272, 310, 328, 169]}}, "conductivity_over_relaxation_time_1e18_per_ohm_m_s": {"300 K": [0.057, 0.51, 4.6, 34], "600 K": [0.75, 0.76, 4.0, 33], "900 K": [2.8, 2.6, 4.2, 32]}, "conductivity_over_relaxation_time_by_axis_1e18_per_ohm_m_s": {"a": {"300 K": [0.071, 0.63, 5.6, 35], "600 K": [1.0, 0.97, 4.7, 35], "900 K": [3.8, 3.5, 4.8, 33]}, "c": {"300 K": [0.029, 0.28, 2.6, 30], "600 K": [0.19, 0.34, 2.6, 29], "900 K": [0.78, 0.89, 2.9, 28]}}, "undoped_seebeck_coefficient_microvolt_per_K": {"300 K": -160, "600 K": -99, "900 K": -66}, "undoped_seebeck_coefficient_with_scattering_by_density_of_states_microvolt_per_K": {"300 K": -418, "600 K": -254, "900 K": -193}, "undoped_seebeck_coefficient_by_axis_microvolt_per_K": {"a": {"300 K": -205, "600 K": -134, "900 K": -100}, "c": {"300 K": 372, "600 K": 332, "900 K": 267}}, "undoped_conductivity_over_relaxation_time_1e18_per_ohm_m_s": {"300 K": 0.028, "600 K": 0.77, "900 K": 2.8}, "undoped_conductivity_over_relaxation_time_by_axis_1e18_per_ohm_m_s": {"a": {"300 K": 0.039, "600 K": 1.1, "900 K": 3.8}, "c": {"300 K": 0.0066, "600 K": 0.18, "900 K": 0.77}}, "undoped_carriers_of_each_sign_per_cm3": {"300 K": 1.7e+17, "600 K": 5.4e+18, "900 K": 2.2e+19}, "fermi_level_below_the_valence_band_top_eV": {"300 K": [-0.1, -0.04, 0.03, 0.21], "600 K": [-0.17, -0.13, -0.01, 0.19], "900 K": [-0.2, -0.18, -0.07, 0.16]}, "conductivity_mass_in_electron_masses": {"300 K": [0.54, 0.55, 0.62, 0.84], "600 K": [0.68, 0.68, 0.71, 0.86], "900 K": [0.78, 0.78, 0.79, 0.89]}, "seebeck_mass_in_electron_masses": {"300 K": [1.3, 1.3, 1.3, 2.3], "600 K": [1.4, 1.4, 1.5, 2.1], "900 K": [1.7, 1.7, 1.7, 2.1]}, "highest_power_factor_over_relaxation_time_1e10_W_per_m_K2_s": {"300 K": 15, "600 K": 43, "900 K": 73}, "doping_at_that_power_factor_per_cm3": {"300 K": 1e+21, "600 K": 1e+21, "900 K": 1e+21}, "seebeck_coefficient_at_that_power_factor_microvolt_per_K": {"300 K": 66, "600 K": 115, "900 K": 152}, "with_a_coefficient_of_at_least_100_microvolt_per_K": {"highest_power_factor_over_relaxation_time_1e10_W_per_m_K2_s": {"300 K": 10}, "doping_at_that_power_factor_per_cm3": {"300 K": 8e+19}, "seebeck_coefficient_at_that_power_factor_microvolt_per_K": {"300 K": 164}}, "gap_of_these_bands_eV": 0.25}, "ground_state": {"method": "r²SCAN+rVV10", "program": "dft", "energy_above_hull_meV_per_atom": 10, "magnetic_order": "none"}, "notes_on_the_results": {"notes": ["The bands are r²SCAN's, corrected by a fit to HSE06's own levels at 46 k-points. Near the edges the fit misses a point that is left out of it by about 5 meV, on average.", "The bands have a gap of 0.25 eV, against a gap of 0.22 eV in r²SCAN with spin–orbit coupling. HSE06 was made self-consistent on a thin k-mesh, which can widen a narrow gap by about 0.05 eV.", "Within 0.3 eV of their top, the valence bands have maxima at a point near k = (0.05, 0.06, 1.49) (6 valleys, in one spin–orbit branch), at a point near k = (0.02, 0.01, 0.01) (one valley, in one spin–orbit branch), at a point near k = (0.24, 0.24, 0) (6 valleys, in one spin–orbit branch, 0.15 eV lower), at a point near k = (0.07, 0.07, 1.5) (6 valleys, in one spin–orbit branch, 0.20 eV lower) and further off at other points. Here k is in the reciprocal axes of the conventional cell. Valleys with a barrier of under 15 meV between them count as one. Where the coupling parts the spins, a valley that is named for a point may lie beside it. Where two bands cross, the interpolation can make the crossing look like a valley.", "The sums count the calculated bands' states within 1.2 eV of the band edges, with BoltzTraP2's limit on the Fermi function's argument (fd._FD_XMAX) set to 60. For the second set, our script finds the mean squared velocity at each energy in bins of 0.005 meV, on up to eight randomly shifted k-meshes.", "BoltzTraP2 interpolated the bands from 1,862 k-points that symmetry leaves distinct, and misses further points near the edges by about 1 meV. The crystal's lattice planes lie up to 10.7 Å apart, so each k-point near a band edge was put on a line of 16 across the zone, at right angles to those planes. As a check, the sums were repeated with lines of half as many, and with a Fourier series that is smoother from one line to the next, and on a coarser mesh of the interpolated bands, each time with other random shifts. That changes the given tables of Seebeck coefficients and conductivities by 4% or less, with a coefficient's size taken as at least 86 μV/K and at most 500.", "The undoped crystal's own electrons and holes change the coefficient by 10 μV/K or more up to 10¹⁸ per cm³ at 300 K, up to 10¹⁹ at 600 K and up to 10²⁰ at 900 K, and the second set's often at heavier doping and lower temperature too. Those values, of which some even have their sign reversed, hang on the gap, and on giving electrons and holes the same relaxation time.", "The highest power factor is sought among the dopings of 10¹⁷ to 10²¹ per cm³ that give the coefficient the carriers' own sign, and leave the Fermi level within 0.5 eV of the gap. At 300, 600 and 900 K it is still rising at one of those limits. At 300 K its coefficient is under 100 μV/K in size, so the carriers' own conduction of heat would leave a poor thermoelectric.", "The remaining notes are on the crystal's structure and ground state.", "The crystal lies 10 meV per atom above another structure of this formula, a measured one (COD 9012064) in space group R-3m."]}, "run_times": {"this_property": ["r²SCAN single point, 2 runs (5 atoms): 6 s (64 k-points) and 12 s (338 k-points) on 4 vCPUs (AMD EPYC).", "r²SCAN single point with band energies, 2 runs (5 atoms, 144 k-points): 9 s (bands at 8 k-points) and 17 s (bands at 94 k-points) on 4 vCPUs (AMD EPYC).", "r²SCAN+SOC single point with band energies, 4 runs (5 atoms, 121 k-points): from 15 s (bands at 42 k-points) to 29 s (bands at 146 k-points) on 16 vCPUs (AMD EPYC), summing to 93 s.", "r²SCAN+SOC single point with band energies, 3 runs (5 atoms, 121 k-points): from 12 s (bands at 1 k-point) to 18 s (bands at 8 k-points) on 4 vCPUs (AMD EPYC), summing to 46 s.", "Gaussian-process model of a hybrid's correction to the bands, 3 runs: 3 s each on 4 vCPUs (AMD EPYC), summing to 9 s.", "HSE06+SOC single point with band energies, 2 runs (5 atoms, 32 k-points, light settings): 2.3 min (bands at 17 k-points) and 3.5 min (bands at 21 k-points) on 16 vCPUs (AMD EPYC).", "r²SCAN+SOC single point with band energies, 9 runs (5 atoms, 121 k-points): from 37 s to 58 s (both of those: bands at 166 k-points) on 16 vCPUs (Intel Xeon), summing to 6.4 min.", "BoltzTraP2, band interpolation and Boltzmann transport, 4 runs (5 atoms, 12 bands): from 60 s to 2.1 min (both of those: 1,862 irreducible k-points) on 4 vCPUs (AMD EPYC), summing to 6.2 min.", "BoltzTraP2, band interpolation and search for valleys (5 atoms, 12 bands, 376 irreducible k-points): 22 s on 4 vCPUs (AMD EPYC).", "Together these used 4.2 vCPU-hours."]}}